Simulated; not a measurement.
{"material": "amorphous SiO₂/largely crystalline HfO₂ with an oxide layer of 75% Rb and 25% Ga", "family": "dipole layers between amorphous silica and largely crystalline hafnia", "design": {"dopant": "Ga", "codopant": "Rb", "share": 75}, "added_cations_1e14_per_cm2": {"Ga": 1.81, "Rb": 5.44}, "method": "Learned potentials made this structure. NEP89 quenched the two films, and PET-MAD relaxed them, and then, with every mass set to 25 u, melted the middle of the stack at 5000 K, held it at 3200 K for 4.5 ps, cooled it to 1400 K in 9 ps and then to 100 K, and relaxed it. r²SCAN at 500 eV (PAW, Γ point, dipole correction) then relaxed it for up to 12 steps, towards 0.12 eV/Å. Atoms tagged 0 stayed where the potentials put them, and those tagged 2 moved as one body. The undoped stacks' and crystalline oxides' values were calculated beforehand in the DFT code, with the same PAW files. A threshold shift is the vacuum step of a blank, which is the same stack with a layer of HfO₂, less this stack's.", "check_against_measurements": "This method missed its check: for six elements, differences between mean shifts were 0.32 V off, where 0.25 was allowed and predicting no change gives 0.44. That supports a large change's direction, and not its size. The other quantities are unchecked. No measured shift was compared for Ga. No measured shift was compared for Rb.", "limits": "There is no silicon channel, gate metal or fixed charge, and the layer was put at the interface by hand. The potentials have no explicit long-range electrostatics. PET-MAD's energies favour large dipoles more than r²SCAN's do, so it probably exaggerates differences between layers. The slab's free faces can set its gap. The melt's height is fixed by an assumed volume for each oxide, which the added thickness mostly repeats.", "note": "This is one small glass. Its step scatters from glass to glass by 0.6 to 1.2 V, depending on the layer, so only the mean of many is a prediction. A state's shares are as the DFT code divides it among the atoms, and another division would give other shares.", "zero_of_the_shifts": "The blank only adds HfO₂ to HfO₂, which should shift nothing, yet its vacuum step lies 0.26 ± 0.05 V from that of the stack with no layer, for an unknown cause. So the zero of these shifts is unsure by about that much, and those from the blank were mostly more negative than the measured ones.", "threshold_shift_of_all_cells_V": {"mean": -1.394, "standard_error": 0.114, "cells": 125, "mean_from_the_stack_with_no_layer": -1.127}, "r2SCAN": {"vacuum_step_hafnia_less_silica_eV": 0.154, "slab_gap_eV": 3.776, "highest_filled_state_shares": {"O": 0.94, "Si": 0.0, "Hf": 0.05, "Rb": 0.01, "Ga": 0.0}, "lowest_empty_state_shares": {"O": 0.66, "Si": 0.25, "Hf": 0.02, "Rb": 0.06, "Ga": 0.01}, "threshold_shift_V": -1.772, "largest_force_left_eV_per_angstrom": 0.081, "dopants": {"Ga": {"effective_coordination_number": 4.33, "oxygen_bond_angstrom": 1.861, "share_of_its_oxygens_on_Si": 0.33, "share_of_its_oxygens_on_Hf": 0.67}, "Rb": {"effective_coordination_number": 6.55, "oxygen_bond_angstrom": 2.969, "share_of_its_oxygens_on_Si": 0.61, "share_of_its_oxygens_on_Hf": 0.52}}, "Si_O_Si_bridges": 44, "oxygens_on_one_Si": 8, "O_O_bonds": 0}, "structure_from_the_learned_potentials": {"cell_angstrom": [10.5, 10.5, 29.0], "elements": "O O O O Si O Si O O O O O Si O O Si Si Si O Si Si O O O Si O Si O O Si O O O Si O O O O O Si Si O O Si O O O O O Si Si O O O O O O Si Si O Si O O O Si Si O O Si O O Si O O Hf Hf O O O O O O O O O Hf Hf O Hf O Hf Hf Hf Hf O O Hf O Hf O O O O O O O O Hf Hf O Hf Hf Hf O O O Hf O O O O O O Hf O Hf O O O O O O Hf Hf O O O Hf O O O O Hf Hf O Rb Rb Rb Rb O O Ga O Rb O Ga O Rb", "tags": "10110000110111101011100100001110110111110001000101110100000011100101001011211212112221121211122221221211121222221122222121121111121221211112221211111111111111", "positions_angstrom": [[2.468, 9.334, 12.112], [8.443, 6.073, 7.769], [7.988, 5.954, 10.233], [8.527, 2.827, 12.43], [9.724, 2.888, 8.25], [2.887, 0.908, 7.954], [4.263, 3.494, 6.922], [10.034, 6.24, 5.759], [0.817, 9.11, 10.063], [0.806, 0.837, 11.397], [4.219, 4.968, 6.255], [10.482, 6.134, 10.304], [3.729, 1.742, 9.07], [3.936, 7.957, 10.379], [1.06, 3.506, 10.614], [7.697, 0.242, 5.78], [1.684, 2.173, 11.312], [8.454, 5.959, 6.136], [6.988, 1.228, 11.19], [1.316, 3.902, 13.618], [3.412, 5.509, 15.101], [3.634, 6.554, 8.117], [2.22, 6.694, 5.953], [6.432, 5.637, 12.305], [1.938, 1.7, 6.868], [7.77, 4.581, 5.545], [6.352, 8.117, 6.039], [4.83, 7.526, 5.895], [4.734, 10.371, 11.359], [5.904, 0.353, 10.383], [6.878, 3.677, 10.527], [3.028, 2.708, 6.166], [8.916, 8.771, 8.917], [9.233, 5.73, 9.206], [8.655, 2.882, 7.063], [8.98, 2.215, 9.629], [3.815, 6.027, 13.643], [2.355, 4.272, 14.807], [3.069, 1.842, 10.535], [7.986, 2.521, 10.941], [7.491, 9.409, 8.423], [9.236, 10.458, 5.336], [0.541, 7.594, 7.854], [0.914, 9.682, 11.618], [6.641, 9.567, 5.307], [3.904, 3.24, 8.515], [10.012, 4.357, 8.885], [6.719, 9.609, 9.808], [6.643, 8.289, 7.622], [3.856, 6.481, 9.709], [6.599, 5.268, 10.751], [10.366, 9.12, 12.642], [7.672, 0.173, 7.414], [1.104, 5.152, 12.539], [0.144, 10.117, 7.621], [0.609, 8.67, 5.452], [5.844, 3.1, 6.751], [0.024, 8.908, 8.702], [0.727, 7.261, 6.253], [7.322, 1.73, 5.228], [1.178, 5.132, 10.884], [2.058, 2.666, 12.828], [2.616, 5.662, 10.378], [1.306, 0.767, 5.696], [0.179, 10.134, 5.991], [3.985, 8.945, 11.679], [0.671, 2.4, 7.669], [5.265, 5.701, 9.949], [3.73, 6.478, 6.52], [7.495, 7.1, 5.493], [5.216, 1.137, 9.166], [7.357, 3.101, 6.134], [7.66, 5.368, 19.919], [2.333, 1.722, 19.645], [7.528, 7.138, 23.344], [1.23, 3.424, 19.628], [7.906, 6.941, 17.714], [8.676, 1.888, 23.772], [8.915, 1.922, 16.31], [9.002, 3.639, 21.959], [7.723, 1.45, 18.582], [10.27, 8.829, 20.101], [3.426, 5.384, 23.77], [1.028, 3.635, 21.766], [0.989, 8.887, 23.725], [1.291, 0.078, 19.582], [7.245, 0.728, 16.594], [8.678, 8.886, 23.772], [6.402, 3.883, 19.683], [6.277, 3.64, 21.76], [4.008, 5.472, 17.923], [3.756, 8.696, 18.636], [1.056, 7.227, 19.667], [7.529, 3.638, 23.346], [3.432, 8.891, 23.769], [6.236, 8.889, 23.714], [4.868, 8.89, 22.239], [6.882, 1.575, 14.799], [10.12, 8.888, 22.25], [3.431, 1.888, 23.768], [6.538, 7.044, 14.853], [3.748, 3.638, 21.951], [5.642, 0.016, 17.75], [2.731, 4.151, 18.472], [2.81, 6.427, 16.271], [3.752, 7.138, 21.959], [10.42, 3.535, 14.285], [4.868, 1.89, 22.239], [7.531, 0.137, 23.346], [0.987, 1.889, 23.727], [10.119, 1.889, 22.251], [2.281, 3.636, 23.349], [6.372, 0.201, 19.618], [0.211, 7.623, 17.86], [9.001, 7.141, 21.954], [6.231, 5.389, 23.716], [2.281, 7.138, 23.35], [6.278, 7.136, 21.758], [1.03, 7.141, 21.765], [5.025, 5.346, 20.025], [3.751, 0.141, 21.952], [0.138, 3.202, 18.015], [2.866, 6.887, 18.827], [2.286, 0.138, 23.351], [2.388, 8.92, 20.113], [6.696, 7.081, 19.532], [5.992, 4.412, 17.82], [10.272, 1.806, 20.14], [5.461, 1.964, 20.068], [0.984, 5.392, 23.718], [5.323, 7.171, 17.958], [8.674, 5.391, 23.769], [4.865, 5.388, 22.241], [8.501, 2.903, 14.6], [6.235, 1.891, 23.713], [5.14, 8.991, 20.078], [0.349, 5.382, 20.055], [6.755, 5.879, 16.413], [7.632, 8.937, 19.492], [9.004, 0.138, 21.96], [1.03, 0.137, 21.77], [6.279, 0.137, 21.759], [9.17, 8.8, 18.137], [10.115, 5.391, 22.245], [8.247, 9.597, 16.478], [4.991, 2.941, 12.99], [7.667, 9.696, 13.29], [0.081, 5.308, 16.587], [9.139, 6.499, 12.956], [2.579, 10.007, 17.835], [7.89, 4.586, 15.368], [9.569, 1.779, 18.235], [4.74, 4.962, 15.887], [1.442, 8.966, 15.402], [10.3, 0.056, 18.098], [5.464, 6.763, 13.421], [4.972, 8.394, 12.808], [3.572, 1.918, 17.147]]}, "structure_after_r2SCAN": {"cell_angstrom": [10.5, 10.5, 29.0], "elements": "O O O O Si O Si O O O O O Si O O Si Si Si O Si Si O O O Si O Si O O Si O O O Si O O O O O Si Si O O Si O O O O O Si Si O O O O O O Si Si O Si O O O Si Si O O Si O O Si O O Hf Hf O O O O O O O O O Hf Hf O Hf O Hf Hf Hf Hf O O Hf O Hf O O O O O O O O Hf Hf O Hf Hf Hf O O O Hf O O O O O O Hf O Hf O O O O O O Hf Hf O O O Hf O O O O Hf Hf O Rb Rb Rb Rb O O Ga O Rb O Ga O Rb", "tags": "10110000110111101011100100001110110111110001000101110100000011100101001011211212112221121211122221221211121222221122222121121111121221211112221211111111111111", "positions_angstrom": [[2.515, 9.367, 12.069], [8.443, 6.073, 7.769], [8.066, 6.044, 10.228], [8.609, 2.925, 12.295], [9.724, 2.888, 8.25], [2.887, 0.908, 7.954], [4.263, 3.494, 6.922], [10.034, 6.24, 5.759], [0.848, 9.146, 10.031], [0.856, 0.876, 11.376], [4.219, 4.968, 6.255], [10.572, 6.153, 10.242], [3.753, 1.734, 9.05], [3.964, 8.014, 10.313], [1.136, 3.534, 10.568], [7.697, 0.242, 5.78], [1.747, 2.204, 11.284], [8.454, 5.959, 6.136], [6.981, 1.32, 11.144], [1.446, 3.952, 13.556], [3.561, 5.605, 14.919], [3.634, 6.554, 8.117], [2.22, 6.694, 5.953], [6.499, 5.595, 12.24], [1.938, 1.7, 6.868], [7.77, 4.581, 5.545], [6.352, 8.117, 6.039], [4.83, 7.526, 5.895], [4.752, 10.422, 11.318], [5.924, 0.403, 10.357], [6.974, 3.742, 10.348], [3.028, 2.708, 6.166], [8.918, 8.764, 8.911], [9.284, 5.757, 9.194], [8.655, 2.882, 7.063], [9.015, 2.166, 9.584], [3.915, 6.055, 13.422], [2.496, 4.354, 14.715], [3.118, 1.83, 10.513], [8.017, 2.569, 10.854], [7.491, 9.409, 8.423], [9.236, 10.458, 5.336], [0.541, 7.594, 7.854], [0.965, 9.722, 11.583], [6.641, 9.567, 5.307], [3.904, 3.24, 8.515], [10.012, 4.357, 8.885], [6.751, 9.648, 9.814], [6.643, 8.289, 7.622], [3.918, 6.518, 9.696], [6.678, 5.31, 10.68], [10.41, 9.15, 12.586], [7.672, 0.173, 7.414], [1.193, 5.197, 12.488], [0.144, 10.117, 7.621], [0.609, 8.67, 5.452], [5.844, 3.1, 6.751], [0.024, 8.908, 8.702], [0.727, 7.261, 6.253], [7.322, 1.73, 5.228], [1.261, 5.159, 10.847], [2.179, 2.707, 12.773], [2.711, 5.671, 10.369], [1.306, 0.767, 5.696], [0.179, 10.134, 5.991], [4.03, 8.982, 11.627], [0.671, 2.4, 7.669], [5.354, 5.782, 9.881], [3.73, 6.478, 6.52], [7.495, 7.1, 5.493], [5.241, 1.131, 9.1], [7.357, 3.101, 6.134], [7.948, 5.466, 19.638], [2.638, 1.854, 19.372], [7.855, 7.245, 23.067], [1.498, 3.539, 19.344], [8.227, 7.04, 17.456], [9.003, 1.996, 23.495], [9.103, 1.995, 16.101], [9.329, 3.747, 21.682], [8.026, 1.426, 18.332], [10.599, 8.945, 19.823], [3.753, 5.492, 23.493], [1.356, 3.743, 21.489], [1.316, 8.995, 23.448], [1.61, 0.204, 19.299], [7.477, 0.738, 16.384], [9.004, 8.994, 23.495], [6.679, 3.99, 19.413], [6.604, 3.748, 21.482], [4.275, 5.585, 17.691], [4.086, 8.849, 18.341], [1.396, 7.348, 19.398], [7.856, 3.746, 23.069], [3.759, 8.999, 23.492], [6.563, 8.997, 23.436], [5.195, 8.998, 21.962], [7.029, 1.639, 14.635], [10.447, 8.996, 21.973], [3.758, 1.996, 23.491], [6.731, 7.176, 14.639], [4.075, 3.746, 21.674], [5.877, 0.023, 17.528], [2.999, 4.272, 18.206], [3.023, 6.588, 16.052], [4.079, 7.246, 21.682], [10.559, 3.544, 14.187], [5.194, 1.998, 21.962], [7.858, 0.244, 23.068], [1.314, 1.997, 23.45], [10.446, 1.997, 21.974], [2.608, 3.744, 23.072], [6.672, 0.274, 19.389], [0.523, 7.734, 17.6], [9.328, 7.249, 21.677], [6.558, 5.496, 23.439], [2.608, 7.246, 23.073], [6.605, 7.244, 21.48], [1.357, 7.248, 21.488], [5.325, 5.466, 19.75], [4.078, 0.248, 21.675], [0.416, 3.282, 17.722], [3.204, 7.03, 18.584], [2.613, 0.245, 23.074], [2.73, 9.069, 19.824], [6.991, 7.187, 19.298], [6.263, 4.518, 17.544], [10.572, 1.902, 19.846], [5.78, 2.062, 19.785], [1.311, 5.5, 23.44], [5.646, 7.261, 17.672], [9.001, 5.498, 23.492], [5.192, 5.495, 21.964], [8.628, 2.989, 14.444], [6.562, 1.998, 23.436], [5.467, 9.049, 19.815], [0.669, 5.502, 19.759], [6.992, 6.034, 16.226], [7.948, 9.027, 19.252], [9.331, 0.246, 21.682], [1.357, 0.245, 21.493], [6.606, 0.245, 21.482], [9.479, 8.897, 17.903], [10.442, 5.499, 21.968], [8.528, 9.649, 16.213], [5.088, 3.026, 13.048], [7.745, 9.699, 13.186], [0.219, 5.436, 16.41], [9.223, 6.558, 12.94], [2.88, 10.143, 17.547], [8.076, 4.708, 15.146], [9.86, 1.847, 17.955], [4.93, 5.062, 15.635], [1.577, 9.147, 15.26], [10.611, 0.142, 17.795], [5.573, 6.798, 13.312], [5.05, 8.43, 12.716], [3.892, 2.052, 16.906]]}, "run_times": ["melt and quench of 2 cells with the learned potential PET-MAD, 64 runs (158 atoms): 2,617 to 5,335 s each on 4 vCPUs (AMD EPYC, Intel Xeon).", "r²SCAN relaxation, 125 runs (158 atoms): 124 to 1,173 s each on 16 vCPUs (AMD EPYC, Intel Xeon).", "HSE06 single point, 4 runs (158 atoms): 615 to 832 s each on 16 vCPUs (Intel Xeon)."]}